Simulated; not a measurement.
{"formula": "Ni2AuSn2Sb2", "space_group": "R-3m", "property": "Bader charges", "method": {"name": "r²SCAN, with Bader's analysis of the density", "program": "our DFT code", "known_error": "In our tests on over 100 crystals, our DFT code's and VASP's mean charges of an element differed by 0.01 e in the median, and by about 0.3 e at most, in perchlorates, where our DFT code's match a calculation with all the electrons."}, "notes": ["A Bader charge is not an oxidation state: in a salt it's usually smaller, and in an alloy it also counts how the atoms share the space.", "Our own script averages the atoms' charges, and gives any maximum of the density on a bond between two like atoms of a non-metal or metalloid to those atoms.", "Electrons between the atoms, as in an electride, count as an atom's unless the density has a maximum there.", "The values leave out spin–orbit coupling."], "values": {"mean_charges_e": {"Ni": -0.26, "Au": -0.82, "Sn": 0.57, "Sb": 0.1}, "mean_basin_volumes_Å3": {"Ni": 13.9, "Au": 23.9, "Sn": 21.1, "Sb": 23.9}}, "structure": {"cell": {"a": 4.304, "c": 26.498}, "sites": [["Ni", "6c", 0, 0, 0.1025], ["Au", "3a", 0, 0, 0], ["Sn", "6c", 0, 0, 0.3864], ["Sb", "6c", 0, 0, 0.2032]], "relaxed_in": "r²SCAN", "starting_structure": "a calculated one, made by putting other elements into a structure from the Materials Project or the Crystallography Open Database and relaxing it with the learned potential PET-OMat"}, "ground_state": {"method": "r²SCAN", "program": "our DFT code", "energy_above_hull_meV_per_atom": 61, "magnetic_order": "none"}, "run_times": {"this_property": ["Our DFT code, r²SCAN single point with Bader charges (7 atoms, 722 k-points): 21 s on 4 vCPUs (AMD EPYC)."]}}